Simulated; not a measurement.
{"formula": "AgGaS2", "space_group": "Pmn2_1", "property": "band gap", "method": {"name": "HSE06, without phonons or spin–orbit coupling, but for the values that name the coupling", "program": "dft", "known_error": "In our tests on 80 compounds of Cu or Ag, HSE06 missed the measured gap by 0.35 eV on average, and was usually too narrow."}, "notes": ["The change that spin–orbit coupling makes to the gap is from HSE06 made self-consistent with it.", "Coordinates of k are in the reciprocal axes of the conventional cell."], "caution": "The crystal's structure or ground state is in some doubt; see the notes after the results.", "values": {"band_gap_eV": 0.73, "gap_type": "indirect", "valence_top_at": "zone-boundary point k = (0, 0.5, 0)", "conduction_bottom_at": "Γ", "least_direct_gap_eV": 0.84, "least_direct_gap_at": "Γ", "band_gap_with_spin_orbit_eV": 0.73, "least_direct_gap_with_spin_orbit_eV": 0.84}, "measured": ["Measured on AgGaS2 (I-42d): band gap 2.73 eV (direct).", "Measured on AgGaS2 (chalcopyrite, I-42d): band gap 2.55 eV.", "Measured on AgGaS2 (I-42d): band gap 2.62 eV (298 K).", "Measured on AgGaS2 (I-42d): band gap 2.56 eV.", "Measured on AgGaS2 (phase not stated): band gap 2.7 eV (direct).", "Measured on AgGaS2 (chalcopyrite, I-42d): band gap 2.69 eV (300 K, direct)."], "structure": {"cell": {"a": 3.853, "b": 8.062, "c": 5.617}, "sites": [["Ag", "2a", 0, 0.1358, 0], ["Ga", "2a", 0, 0.6283, 0.0201], ["S", "2a", 0, 0.3952, 0.2711], ["S", "2a", 0, 0.8617, 0.2102]], "relaxed_in": "r²SCAN", "starting_structure": "a calculated one from the Alexandria database"}, "ground_state": {"method": "r²SCAN", "program": "dft", "energy_above_hull_meV_per_atom": 109, "band_gap_eV": 0.15, "magnetic_order": "none"}, "notes_on_the_results": {"notes": ["The remaining notes are on the crystal's structure and ground state.", "The crystal lies 109 meV per atom above another structure of this formula, one from the Materials Project in space group I-42d."]}, "run_times": {"this_property": ["HSE06 single point with band energies, 4 runs (8 atoms): from 17 s (105 k-points, bands at 1 k-point) to 28 s (105 k-points, bands at 7 k-points) on 16 vCPUs (AMD EPYC), summing to 93 s.", "HSE06 single point, 2 runs (8 atoms): 22 s (108 k-points) and 25 s (105 k-points) on 16 vCPUs (AMD EPYC).", "r²SCAN+SOC single point with band energies (8 atoms, 105 k-points, with a search for the band edges over many further k-points): 12 s on 16 vCPUs (AMD EPYC).", "HSE06+SOC single point with band energies, 2 runs (8 atoms, 105 k-points): 1.9 min (bands at 1 k-point) and 3.3 min (bands at 7 k-points) on 16 vCPUs (AMD EPYC).", "Together these used 2.1 vCPU-hours."]}}